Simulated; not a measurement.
{"formula": "MgCd4S5", "space_group": "R3m", "property": "point defect", "of": {"defect": "Li on Cd's site", "site": ["Cd", "3a", 0, 0, 0.7991]}, "method": {"name": "r²SCAN+rVV10 supercell at one k-point, searched from several starting structures in PBEsol, corrected for its size, and set against HSE06's band edges", "program": "VASP 6.6.1, with our DFT code for the band edges and the permittivity, and pydefect 0.10.1 for the correction", "known_error": "Twenty-four acceptors' levels were 0.26 eV from measured ones on average, and mostly too deep, and localised holes were up to 0.8 eV too deep; formation energies were 0.5 eV off for Schottky and Frenkel pairs, nearly all in halides, and a like calculation of neutral oxygen vacancies was 0.8 eV off."}, "notes": ["The remaining notes are on the crystal's structure and ground state.", "The gap in r²SCAN+rVV10 is typically 20 to 30% too narrow, by our tests."], "caution": "Some of these results are doubtful; see the notes after them.", "values": {"host_band_gap_eV": 2.39, "stable_charges": [1, 0, -1], "transition_levels": [{"charges": "+1/0", "above_valence_band_eV": null, "below_conduction_band_eV": null}, {"charges": "0/-1", "above_valence_band_eV": 0.42, "below_conduction_band_eV": 1.97}], "formation_energy_with_fermi_level_at_valence_band_top_eV": {"+1": 1.04, "0": 1.11, "-1": 1.53}, "formation_energy_with_fermi_level_in_mid_gap_eV": 0.34, "growth_for_these_energies": {"favours_the_defect": "most", "chemical_potentials_from_elements_at_0_K_eV": {"Li": -2.26, "Cd": -1.56}, "in_equilibrium_with": ["the phases into which the crystal would decompose, in its place", "solid CdS from the Materials Project", "solid Li₂S from the Materials Project", "solid MgS₂ (structure by analogy)"]}, "unpaired_electrons": {"+1": 0, "0": 1, "-1": 0}}, "structure": {"cell": {"a": 4.108, "c": 50.325}, "sites": [["Mg", "3a", 0, 0, 0], ["Cd", "3a", 0, 0, 0.2], ["Cd", "3a", 0, 0, 0.398], ["Cd", "3a", 0, 0, 0.6008], ["Cd", "3a", 0, 0, 0.7991], ["S", "3a", 0, 0, 0.1497], ["S", "3a", 0, 0, 0.3476], ["S", "3a", 0, 0, 0.5506], ["S", "3a", 0, 0, 0.7488], ["S", "3a", 0, 0, 0.9515]], "relaxed_in": "r²SCAN+rVV10", "starting_structure": "a calculated one from the Alexandria database"}, "ground_state": {"method": "r²SCAN+rVV10", "program": "our DFT code", "energy_above_hull_meV_per_atom": 16, "magnetic_order": "none"}, "notes_on_the_results": {"notes": ["Charges from +1 to −1 were calculated, in a supercell of 70 atoms whose images lie 10.9 Å apart. There, at one mean-value k-point, away from Γ, VASP relaxed ten defect structures with PBEsol, and then, with r²SCAN+rVV10, the best at each charge that the defect held. A relaxation stops, often at its first step in the second functional, once it is predicted to gain under 4 meV more in the first or 8 meV in the second, and that gain is counted. One that runs out of steps may have up to 50 meV left. The size correction (after Kumagai and Oba) uses a static permittivity of 8.2 to 8.3 by axis. Of three sites it is on the one that is lowest at a charge of −1, by 0.01 and 0.06 eV in PBEsol. Its other charges were started only there, and on another site its levels may differ. Of the four sites that Cd has, only three were calculated.", "Aligned by the mean electrostatic potential, HSE06's valence-band top lies 0.38 eV below r²SCAN+rVV10's, and its conduction-band bottom 0.24 eV above r²SCAN+rVV10's, whose gap is 1.77 eV with the supercell's settings. Unless it is said below, a deep level stays put while those edges move, so its depth changes by that edge's shift.", "The level (+1/0) isn't settled, since if the localised hole comes out too deep, it comes out too near the valence band. The crossing (+1/−1) doesn't depend on that, and lies 0.25 eV above the valence-band top. At the level (0/−1) the hole is localised on and around one S (one with 3 Cd and 1 Li neighbours), though it is at the point of spreading. Its energy is taken from the orbital that it empties, in the distorted cell with that orbital filled, since r²SCAN would spread it out, and moves with the valence-band top from r²SCAN to HSE06. In our tests holes that spread this far over their neighbours came out 0.2 to 0.3 eV too deep in a cell of the usual size.", "At a charge of −1, it has 4 S at 2.41 to 2.44 Å, where Cd had 4 S at 2.53 Å. At a charge of +1, it has 4 S at 2.29 to 2.42 Å, where Cd had 4 S at 2.53 Å, and lies 0.4 Å off the site, and 2 S atoms have moved 1.0 to 1.1 Å off their sites. At a charge of 0 the defect has the localised hole. 24% of its orbital is on one S, with 31% in all on four more S nearby. The first S's bond to Li, of 2.43 Å, lengthens by 0.24 Å, and its 3 bonds to Cd, of 2.50 Å, lengthen by between 0.02 and 0.05 Å.", "These energies put the crystal 16 meV per atom above its competing phases of other formulas, which is within the functional's error, so it is taken as level with them, which narrows the chemical potentials' range or fixes them.", "The following capture's numbers are only for information, and aren't settled, since the carrier is loosely trapped, and in GaN such a one's emission came out 0.8 eV too low. At a charge of 0 the defect can capture an electron from the conduction-band bottom, which frees 1.97 eV. The atoms then move, by 2.4 amu^½ Å in mass-weighted distance, and give 0.28 eV to phonons, so the emission peaks at 1.69 eV. Of that relaxation, 0.11 eV is the correction for the cell's size, mostly for the ions' polarisation beyond it. The motion and its forces are only those within the cell. By the forces that set off that motion, the phonons' mean energy is 29 meV, and so the Huang–Rhys factor is 9.7. That makes the band 0.21 eV wide at half its height in the cold, and 0.30 eV at 300 K. The two states' parabolas cross 2.5 eV up, which is the classical barrier to capture without light. Any error in HSE06's gap passes into these energies.", "These numbers aren't settled, and are only for information. Counted from the valence-band top, the runs put the level (+1/0) at 0.07 eV.", "With the Fermi level less than 0.86 eV below the conduction-band bottom its energy is below zero, so it would form until it had pushed the Fermi level back.", "The charge 0 is stable by only 0.17 eV, which is within this method's error, so it may not be stable at all. This Li has no valence electron left to give once the defect's charge is −1, so at +1 the further holes are on the host's atoms, some of which may have formed a new bond. Only the nearest neighbours are listed, so longer bonds may be left out."]}, "run_times": {"this_property": ["Our DFT code, r²SCAN single point, 2 runs (10 atoms): 7 s (49 k-points) and 14 s (196 k-points) on 4 vCPUs (AMD EPYC).", "Our DFT code, r²SCAN single point with band energies, 3 runs (10 atoms): from 8 s (49 k-points, bands at 3 k-points) to 14 s (49 k-points, bands at 28 k-points) on 4 vCPUs (AMD EPYC), summing to 35 s.", "Our DFT code, HSE06 single point (10 atoms, 49 k-points): 30 s on 16 vCPUs (AMD EPYC).", "Our DFT code, r²SCAN DFPT Γ-point phonons, permittivity and Born charges with their ground state (10 atoms, 100 k-points, further k-points of its own for the field's response): 67 s on 16 vCPUs (AMD EPYC).", "pydefect, finite-size charge corrections, 16 runs: 2 to 4 s each on 4 vCPUs, summing to 41 s.", "Its runs, timed or not, include those on the perfect crystal, and any on an element, but not those behind its hull of competing phases."]}}